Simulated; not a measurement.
{"formula": "V2MoFe", "space_group": "P4/mmm", "property": "plasma frequency and Fermi velocity", "method": {"name": "r²SCAN", "program": "The DFT code and BoltzTraP2 26.3.1", "known_error": "In our tests on 28 metals, its plasma frequencies missed the measured ones by 13% in the median and were mostly too high, most of all in the magnets Fe and FeSn, at 1.7 and 2.6 times the measured."}, "notes": ["BoltzTraP2 interpolated the bands from 2176 irreducible k-points. The sums over the Fermi surface are at 300 K, without spin–orbit coupling. The plasma frequency is Drude's, unscreened. All electrons are taken to have one mean free path λ, which isn't calculated. Correlations that make electrons heavier are left out.", "These are the figures of the magnetic order that is given, and can change much with that order.", "The remaining notes are on the crystal's structure and ground state.", "r²SCAN puts the magnetic metals Cr, Fe and Co too low in energy beside many of their compounds, so one that has been made can seem unstable, most of all where that element is among its competing phases.", "r²SCAN can give a metal moments that are too large, or that the real one lacks, and can choose the wrong order."], "values": {"plasma_frequency_eV": 5.13, "rms_fermi_velocity_1e5_m_per_s": 4.73, "resistivity_times_mean_free_path_1e-16_ohm_m2": 9.54, "lowest_plasma_frequency_eV": 5.05, "highest_plasma_frequency_eV": 5.16, "resistivity_times_mean_free_path_along_best_axis_1e-16_ohm_m2": 9.16, "resistivity_times_mean_free_path_along_worst_axis_1e-16_ohm_m2": 10.4, "spin_polarisation_of_current_percent": -23}, "structure": {"cell": {"a": 3.028, "c": 5.908}, "sites": [["V", "2g", 0, 0, 0.2547], ["Mo", "1c", 0.5, 0.5, 0], ["Fe", "1d", 0.5, 0.5, 0.5]], "relaxed_in": "r²SCAN", "starting_structure": "a calculated one from the Alexandria database"}, "ground_state": {"method": "r²SCAN", "program": "dft", "energy_above_hull_meV_per_atom": 45, "magnetic_order": "ferrimagnetic"}, "notes_on_the_results": {"notes": ["The plasma frequency is 5.16 eV in the ab plane and 5.05 along c, with a root mean square of 5.13.", "The resistivity times λ is 9.16 × 10⁻¹⁶ Ω m² in the ab plane and 10.4 along c, with a harmonic mean of 9.54.", "The mean plasma frequency is 3.18 eV for the majority spin and 4.02 eV for the minority spin, which add in squares. In these sums the two spins have 0.35 and 0.25 states per eV and atom, with root-mean-square velocities of 3.84 and 5.75 × 10⁵ m/s. With one relaxation time, the current's spin polarisation is 23%, in favour of the minority spin.", "The remaining notes are on the crystal's structure and ground state.", "Another structure of this formula, one built by analogy with a form of V₂CrFe, in space group Fm-3m, lies 13 meV per atom below the crystal."]}, "run_times": {"this_property": ["r²SCAN single point with band energies, 8 runs (4 atoms, 3,872 k-points, spin-polarised): from 9 s to 32 s (both of those: bands at 320 k-points) on 16 vCPUs (Intel Xeon), summing to 2.1 min.", "BoltzTraP2, band interpolation and Boltzmann transport, 4 runs (4 atoms, 12 bands): from 8 s (324 irreducible k-points) to 35 s (2,176 irreducible k-points) on 4 vCPUs (AMD EPYC), summing to 62 s.", "Together these used 39 vCPU-minutes."]}}